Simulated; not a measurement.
{"formula": "Ta2CoRu5B2", "space_group": "P4/mbm", "property": "relaxed structure and formation energy", "method": {"name": "r²SCAN", "program": "dft", "known_error": "On magnetic metals in our tests, it missed measured formation enthalpies by 0.08 eV per atom and volumes by 2% on average. Its competing phases and elements may have used any of our builds. Put on one zero, their energies agreed within 0.13 meV per atom in nine of ten, but about one magnetic run in fifty ended in another state."}, "notes": ["A learned potential took the relaxation's first steps, and DFT finished it. No distortion of lower symmetry was looked for, except any that an order of spins or orbitals brings, so the crystal may be unstable against one.", "The values with spin–orbit coupling rest on a further run, with no atom moved and the spins started along c. All the others leave it out.", "The hull is built from a list of measured and predicted phases of these elements, in the same method. Most of those were relaxed by a learned potential and then loosely by DFT, which in a few left the potential's cell as it was.", "In our tests the cohesive energies of 22 transition metals missed by 0.4 eV per atom on average, and a compound carries its elements' errors in proportion.", "The states at the Fermi level are averaged over about 0.1 eV.", "A label such as Ru1 counts that element's sites, in the structure's order.", "Our list of phases has no other structure of this formula, so none was compared.", "r²SCAN puts the magnetic metals Cr, Fe and Co too low in energy beside many of their compounds, so one that has been made can seem unstable, most of all where that element is among its competing phases. In our tests, the formation energies of CoSb, Co₂P, Zr₂Co, HfCo₂, FeGe, FeSi and Cr₃Si lay about 0.1 to 0.2 eV per atom above measured ones, but those of Pt's alloys with Cr or Fe (CrPt₃, FePt, FePt₃ and Fe₃Pt) lay about as far below.", "r²SCAN can give a metal moments that are too large, or that the real one lacks, and can choose the wrong order."], "structure": {"cell": {"a": 9.197, "c": 2.983}, "sites": [["Ta", "4g", 0.1767, 0.6767, 0], ["Co", "2a", 0, 0, 0], ["Ru", "2c", 0, 0.5, 0.5], ["Ru", "8j", 0.0712, 0.2137, 0.5], ["B", "4g", 0.3747, 0.8747, 0]], "relaxed_in": "r²SCAN", "before_relaxation": {"source": "a calculated one from the Alexandria database", "space_group": "P4/mbm", "cell": {"a": 9.277, "c": 2.983}, "sites": [["Ta", "4g", 0.1775, 0.6775, 0], ["Co", "2a", 0, 0, 0], ["Ru", "2c", 0, 0.5, 0.5], ["Ru", "8j", 0.071, 0.2139, 0.5], ["B", "4g", 0.375, 0.875, 0]]}}, "values": {"formation_energy_eV_per_atom": -0.436, "energy_above_hull_meV_per_atom": 0, "cohesive_energy_eV_per_atom": 6.89, "band_gap_eV": 0.0, "states_at_fermi_level_per_eV_per_atom": 0.43, "unenhanced_sommerfeld_coefficient_mJ_per_K2_per_mol_of_atoms": 1.0, "density_g_per_cm3": 12.48, "volume_Å3_per_atom": 12.62, "magnetic_order": "ferromagnetic", "kind_of_order_is_decided_in_this_method": true, "net_moment_μB_per_formula_unit": 3.52, "formation_energy_with_spin_orbit_eV_per_atom": -0.436, "band_gap_with_spin_orbit_eV": 0.0, "states_at_fermi_level_with_spin_orbit_per_eV_per_atom": 0.43, "dimensions_of_bonding": 3, "is_polar": false, "nearest_neighbours_Å": {"Ru–B": 2.16, "Co–Ru": 2.55, "Ta–B": 2.58}, "neighbours": {"Ta": "3 B (1 at 2.58 and 2 at 2.82 Å), 10 Ru (2 at 2.74, 4 at 2.78 and 4 at 2.91 Å) and 2 Ta at 2.98 Å", "Co": "8 Ru at 2.55 Å [cube]", "Ru1": "4 B at 2.21 Å, 6 Ru (4 at 2.71 and 2 at 2.98 Å) and 4 Ta at 2.74 Å", "Ru2": "2 B at 2.16 Å (87° apart), 2 Co at 2.55 Å, 6 Ru at 2.71 to 2.98 Å and 4 Ta (2 at 2.78 and 2 at 2.91 Å)", "B": "6 Ru (4 at 2.16 and 2 at 2.21 Å) and 3 Ta (1 at 2.58 and 2 at 2.82 Å)"}, "shortest_distances_of_other_pairs_Å": {"Co–Co": 2.98, "Ta–Co": 3.39}, "lowest_mixture_of_other_formulas": [{"formula": "Ta3Ru5B2", "space_group": "P4/mbm", "share_of_atoms": 0.667, "formation_energy_eV_per_atom": -0.583, "structure_is_from": "the Materials Project"}, {"formula": "RuB", "space_group": "P-6m2", "share_of_atoms": 0.133, "formation_energy_eV_per_atom": -0.356, "structure_is_by_analogy": true}, {"formula": "Co", "share_of_atoms": 0.1}, {"formula": "Ru", "share_of_atoms": 0.1}], "energy_above_that_mixture_meV_per_atom": 0}, "notes_on_the_results": {"notes": ["The formation energy is relative to bcc Ta, ferromagnetic fcc Co (lower in r²SCAN than its usual form), hcp Ru and α-rhombohedral B."]}, "run_times": {"relaxation_and_ground_state": ["The learned potential PET-OMat, first guess at the structure, which DFT may not use (20 atoms): 7 s on 4 vCPUs (AMD EPYC).", "r²SCAN single point, 2 runs (20 atoms): 34 s (40 k-points, spin-polarised) and 34 s (162 k-points, light settings) on 4 vCPUs (Intel Xeon).", "r²SCAN single point, 13 runs (spin-polarised): from 16 s (20 atoms, 224 k-points, light settings) to 3.2 min (40 atoms, 162 k-points, light settings) on 16 vCPUs (Intel Xeon), summing to 14 min.", "r²SCAN relaxation, 4 runs (spin-polarised): from 37 s (20 atoms, 144 k-points, 5 steps) to 2.3 min (40 atoms, 176 k-points, 4 steps) on 16 vCPUs (Intel Xeon), summing to 5.2 min.", "r²SCAN single point with band energies (20 atoms, 352 k-points, bands at 114 k-points, spin-polarised): 55 s on 16 vCPUs (Intel Xeon).", "r²SCAN single point with density of states (20 atoms, 108 k-points, 864-point k-mesh for the density of states, spin-polarised): 39 s on 16 vCPUs (Intel Xeon).", "r²SCAN+SOC single point with density of states (20 atoms, 108 k-points, 864-point k-mesh for the density of states): 99 s on 16 vCPUs (Intel Xeon).", "Together these used 6.1 vCPU-hours."]}}